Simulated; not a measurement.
{"formula": "Ag2SnTeSe2", "space_group": "Cmc2_1", "property": "point defect", "of": {"defect": "Ag vacancy"}, "method": {"name": "HSE06 supercell at one k-point, with the atoms held where r²SCAN+rVV10 left them after a search in PBEsol, and corrected for its size", "program": "VASP 6.6.1, with our DFT code for the band gap and the permittivities, and pydefect 0.10.1 for the correction"}, "notes": ["A shallow level's depth isn't the hybrid's own, since the model takes its mass and permittivity from the study in r²SCAN.", "The remaining notes are on the crystal's structure and ground state.", "The ground state's two gaps alone don't show whether spin–orbit coupling has inverted the bands.", "r²SCAN+rVV10 puts Cu's and Ag's filled d levels too high, so such a compound's gap is typically 0.6 to 1.1 eV too narrow, and can close."], "caution": "Some of these results are doubtful; see the notes after them.", "values": {"host_band_gap_eV": 0.75, "stable_charges": [0, -1], "transition_levels": [{"charges": "0/-1", "above_valence_band_eV": 0.07, "below_conduction_band_eV": 0.68, "kind": "shallow acceptor"}]}, "structure": {"cell": {"a": 12.781, "b": 7.557, "c": 7.246}, "sites": [["Ag", "8b", 0.1724, 0.1549, 0], ["Sn", "4a", 0, 0.3161, 0.4534], ["Te", "4a", 0, 0.3271, 0.8446], ["Se", "8b", 0.1682, 0.1672, 0.3611]], "relaxed_in": "r²SCAN+rVV10", "starting_structure": "a calculated one from the Alexandria database"}, "ground_state": {"method": "r²SCAN+rVV10", "program": "our DFT code", "energy_above_hull_meV_per_atom": 61, "magnetic_order": "none"}, "notes_on_the_results": {"notes": ["Charges from +1 to −1 were calculated, in a supercell of 48 atoms whose images lie 10.5 Å apart. There, at one mean-value k-point, away from Γ, VASP relaxed six defect structures with PBEsol, and then, with r²SCAN+rVV10, the best at each charge that the defect held. A relaxation stops, often at its first step in the second functional, once it is predicted to gain under 4 meV more in the first or 8 meV in the second, and that gain is counted. One that runs out of steps may have up to 50 meV left. The size correction (after Kumagai and Oba) uses a static permittivity of 10.7 to 12.9 by axis, from our DFT code's perturbation theory with r²SCAN. That functional gives this crystal a direct gap of only 0.27 eV, so the permittivity is a rough one, from a coarse k-mesh that avoids the points of high symmetry.", "VASP then ran HSE06 on two of the defect's structures and on the perfect cell, with the atoms held. Those are the states that were stable in r²SCAN or might become so, and the hybrid hasn't tested any other charge. The valence-band top is the perfect cell's highest level, moved by r²SCAN's step from its k-point to the true top, and the gap of 0.7 eV is HSE06's by our DFT code. These values leave out spin–orbit coupling, which narrows the ground state's gap by 0.09 eV.", "As the Fermi level rises through the gap, the defect's charge goes from 0 to −1. (0/−1) is shallow: no deeper state of its hole was found, and a hydrogen-like model with a calculated band mass of 0.7 free-electron masses binds it by roughly 0.07 eV. No positive state was found to be stable in the gap.", "Counting from the valence-band top, the study from r²SCAN+rVV10's energies, in the same gap, has (0/−1) shallow, about 0.07 eV from the valence-band top by a hydrogen-like model.", "At a charge of −1, its 3 nearest Se (at first 2.63 Å away) move about 0.25 Å inwards, and its nearest Te (at first 2.80 Å away) moves about 0.35 Å inwards.", "In HSE06 some of the charge is in a band at a charge of 0, so that state is left out.", "These further numbers aren't settled. A state at a charge of 0 isn't counted, since some of the charge is in a band. If it is counted, then by HSE06's own states, at 0 and −1, (0/−1) lies 0.01 eV above the valence-band top. The energy of so spread a hole depends on the cell. At its one k-point, the perfect crystal's highest filled level lies 0.13 eV below the valence-band top, and the hole gains up to 0.09 eV by exchange with itself."], "on_the_method": {"known_error": "This sort of defect wasn't checked systematically, but donors' levels deeper than 0.1 eV were 0.3 eV from measured ones on average, and anion vacancies' 0.5 eV."}}, "run_times": {"this_property": ["Our DFT code, r²SCAN single point, 2 runs (12 atoms): 8 s (36 k-points) and 26 s (5×5×5 k-mesh) on 4 vCPUs.", "Our DFT code, r²SCAN single point with band energies, 3 runs (12 atoms, 72 k-points): from 17 s (bands at 4 k-points) to 1.8 min (bands at 76 k-points) on 4 vCPUs (Intel Xeon), summing to 2.4 min.", "Our DFT code, HSE06 single point with band energies, 2 runs (12 atoms, 60 k-points): 3.6 min (bands at 2 k-points) and 4.6 min (bands at 5 k-points) on 16 vCPUs (AMD EPYC).", "Our DFT code, HSE06 single point (12 atoms, 60 k-points): 3.1 min on 16 vCPUs (AMD EPYC).", "Our DFT code, r²SCAN single point with band energies (12 atoms, 64 k-points, bands at 4 k-points): 22 s on 4 vCPUs (AMD EPYC).", "Our DFT code, r²SCAN DFPT permittivity and Born charges with their ground state (12 atoms, 3×3×3 k-mesh): 4.0 min on 16 vCPUs (AMD EPYC).", "Our DFT code, r²SCAN DFPT Γ-point phonons with their ground state (12 atoms, 3×3×3 k-mesh): 17 min on 16 vCPUs (AMD EPYC).", "pydefect, finite-size charge corrections, 6 runs: 2 s each on 4 vCPUs (AMD EPYC), summing to 12 s.", "Its runs, timed or not, include those on the perfect crystal, and the semilocal search for the defect's structures."]}}